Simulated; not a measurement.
{"formula": "ZnAl2Te4", "space_group": "I-4", "property": "point defect", "of": {"defect": "interstitial H"}, "method": {"name": "HSE06 supercell at one k-point, with the atoms held where r²SCAN+rVV10 left them after a search in PBEsol, and corrected for its size", "program": "VASP 6.6.1, with our DFT code for the band gap and the permittivities, and pydefect 0.10.1 for the correction", "known_error": "Hydrogen's levels were 0.09 eV from measured ones on average in eight semiconductors."}, "notes": ["Charges from +1 to −1 were calculated, in a supercell of 56 atoms whose images lie 12.0 Å apart. There, at one mean-value k-point, away from Γ, VASP relaxed nine defect structures with PBEsol, and then, with r²SCAN+rVV10, the best at each charge that the defect held. A relaxation stops, often at its first step in the second functional, once it is predicted to gain under 4 meV more in the first or 8 meV in the second, and that gain is counted. One that runs out of steps may have up to 50 meV left. The size correction (after Kumagai and Oba) uses a static permittivity of 9.6 to 9.8 by axis.", "Only its likeliest places were calculated, so a lower one may have been missed. Only the nearest neighbours are listed, so longer bonds may be left out.", "The remaining notes are on the crystal's structure and ground state.", "The gap in r²SCAN+rVV10 is typically 20 to 30% too narrow, by our tests.", "With spin–orbit coupling a gap in r²SCAN+rVV10 is usually too narrow, so it needn't be nearer the real one than the gap without."], "caution": "Some of these results are doubtful; see the notes after them.", "structure": {"cell": {"a": 6, "c": 11.829}, "sites": [["Zn", "2a", 0, 0, 0], ["Al", "2b", 0, 0, 0.5], ["Al", "2c", 0, 0.5, 0.25], ["Te", "8g", 0.2349, 0.2617, 0.6328]], "relaxed_in": "r²SCAN+rVV10", "starting_structure": "a calculated one from the Materials Project"}, "values": {"host_band_gap_eV": 2.44, "stable_charges": [1, -1], "transition_levels": [{"charges": "+1/-1", "above_valence_band_eV": 1.13, "below_conduction_band_eV": 1.31}]}, "ground_state": {"method": "r²SCAN+rVV10", "program": "our DFT code", "energy_above_hull_meV_per_atom": 0, "magnetic_order": "none"}, "notes_on_the_results": {"notes": ["VASP then ran HSE06 on four of the defect's structures and on the perfect cell, with the atoms held. Those are the states that were stable in r²SCAN or might become so, and the hybrid hasn't tested any other charge. The valence-band top is the perfect cell's highest level, moved by r²SCAN's step from its k-point to the true top, and the gap of 2.4 eV is HSE06's by our DFT code. These values leave out spin–orbit coupling, which narrows the ground state's gap by 0.27 eV.", "As the Fermi level rises through the gap, the defect's charge goes from +1 to −1. (+1/−1) lies 1.13 eV above the valence-band top and 1.31 eV below the conduction-band bottom. It takes more than one electron at once (negative U), and there the charge 0 lies 0.73 eV higher.", "Counting from the valence-band top, the study from r²SCAN+rVV10's energies, in the same gap, has (+1/−1) at 1.04 eV.", "At a charge of +1, it has 1 Te at 1.70 Å. At a charge of −1, it has 2 Al at 1.78 Å.", "HSE06 often makes so wide a gap too narrow, by a few tenths of an eV or, in the widest, by over 2 eV, so levels may lie further from one edge or both than is given, and one just inside the true gap may be missed."]}, "run_times": {"this_property": ["Our DFT code, r²SCAN single point, 2 runs (7 atoms): 8 s (4×4×4 k-mesh) and 13 s (200 k-points) on 4 vCPUs (AMD EPYC).", "Our DFT code, r²SCAN single point with band energies, 3 runs (7 atoms): from 8 s (5×5×5 k-mesh, bands at 4 k-points) to 15 s (4×4×4 k-mesh, bands at 62 k-points) on 4 vCPUs (AMD EPYC), summing to 37 s.", "Our DFT code, HSE06 single point with band energies (7 atoms, 4×4×4 k-mesh, bands at 2 k-points): 48 s on 16 vCPUs (AMD EPYC).", "Our DFT code, r²SCAN DFPT Γ-point phonons, permittivity and Born charges with their ground state (7 atoms, 75 k-points, 7×7×7 k-mesh for the density and further k-points of its own for the field's response): 44 s on 16 vCPUs (AMD EPYC).", "pydefect, finite-size charge corrections, 19 runs: 1 to 4 s each on 4 vCPUs, summing to 53 s.", "Its runs, timed or not, include those on the perfect crystal, and the semilocal search for the defect's structures."]}}